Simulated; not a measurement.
{"formula": "KRhF4", "space_group": "P2_1/c", "property": "effective masses", "method": {"name": "r²SCAN without spin–orbit coupling or phonons, as the bare bands' conductivity masses, averaged over each edge's carriers at 300 K", "program": "The DFT code and BoltzTraP2 26.3.1"}, "notes": ["A carrier's mass is the harmonic mean over directions.", "The distance to the next band is the least at one k-point, among the states within 0.1 eV of the edge.", "Values are capped at 50 mₑ. A heavier mass is only rough, and the interpolation's noise can make it far too light.", "Coordinates of k are in the reciprocal axes of the conventional cell.", "The remaining notes are on the crystal's structure and ground state.", "In our tests on compounds of Rh, Ir, Pd, Pt or Au with oxygen or a halogen, the gap in r²SCAN was typically 30 to 50% narrower than HSE06's, which may itself be too wide."], "caution": "Some of these results are doubtful; see the notes after them.", "structure": {"cell": {"a": 6.394, "b": 5.29, "c": 5.036, "beta": 92.74}, "sites": [["K", "2a", 0, 0, 0], ["Rh", "2d", 0.5, 0, 0.5], ["F", "4e", 0.2012, 0.0772, 0.5235], ["F", "4e", 0.4173, 0.6708, 0.6592]], "relaxed_in": "r²SCAN", "starting_structure": "a calculated one from the Alexandria database"}, "values": {"electron_mass_mₑ": 4.1, "electron_masses_by_direction_mₑ": {"along b": 2.6, "along c": 3.0, "normal to the bc plane": "over 50"}, "electron_density_of_states_mass_mₑ": 6.2, "effective_density_of_conduction_states_at_300_K_per_cm3": 3.9e+20, "conduction_bottom_at": "Γ", "distance_to_the_next_conduction_band_eV": 0.87, "hole_mass_mₑ": 7.4, "hole_masses_by_direction_mₑ": {"along b": 4.9, "along c": 5.6, "normal to the bc plane": "over 50"}, "hole_density_of_states_mass_mₑ": 18, "effective_density_of_valence_states_at_300_K_per_cm3": 1.9e+21, "valence_top_at": "zone-boundary point k = (0.5, 0, 0)", "distance_to_the_next_valence_band_eV": 0.0}, "ground_state": {"method": "r²SCAN", "program": "dft", "energy_above_hull_meV_per_atom": 6, "magnetic_order": "none"}, "notes_on_the_results": {"notes": ["Electrons, whose edge lies at Γ: 2.58 mₑ along b, 3.04 along c and 150 normal to the bc plane, with a harmonic mean of 4.15. Their density-of-states mass, with all bands and valleys, is 6.20 mₑ. At the edge's own wavevector, the next band lies 0.87 eV higher. Among the states within 0.1 eV of the edge, that vertical distance is no smaller.", "The valence band comes within 0.02 eV of its top at Γ too.", "Holes, whose edge lies at the zone-boundary point k = (0.5, 0, 0): 4.86 mₑ along b, 5.57 along c and 55 normal to the bc plane, with a harmonic mean of 7.43. Their band comes within 0.02 eV of that edge at Γ, where the gap counts as direct. Their density-of-states mass, with all bands and valleys, is 18.0 mₑ. At the edge's own wavevector, the next band lies 0.04 eV lower. Among the states within 0.1 eV of the edge, that vertical distance falls to zero.", "The gap of these bands, 1.38 eV, is well under HSE06's with spin–orbit coupling, 3.09, but HSE06 can overstate the gaps of such compounds, so either may be the nearer."], "on_the_method": {"known_error": "We have no test on bands as narrow as its electrons' and holes', whose masses depend strongly on the functional, and whose real carriers often hop as small polarons."}}, "run_times": {"this_property": ["r²SCAN single point with band energies (12 atoms, 60 k-points, bands at 93 k-points): 22 s on 4 vCPUs (Intel Xeon).", "r²SCAN single point with band energies, 4 runs (12 atoms, 60 k-points): from 10 s (bands at 172 k-points) to 21 s (bands at 320 k-points) on 16 vCPUs (Intel Xeon), summing to 68 s.", "BoltzTraP2, band interpolation and Boltzmann transport (12 atoms, 6 bands, 523 irreducible k-points): 7 s on 4 vCPUs (AMD EPYC).", "Together these used 20 vCPU-minutes."]}}